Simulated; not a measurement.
{"property": "core-level binding energies and their shifts (XPS)", "surface": "bare α-Al₂O₃(0001)", "species": "PCl3 (phosphorus trichloride), after a reaction on the surface. It is split into P (bonded to the surface's O) and 3 × Cl (bonded to the surface's Al). Within the adsorbate 3 P–Cl bonds opened.", "structure_from": "r²SCAN+rVV10 in our DFT code relaxed it, after a search with a learned potential. That search was for the whole adsorbate and met this product on the way, so other products may lie lower, and the barrier to it wasn't calculated. In that functional it lies at -4.76 eV from the clean slab and the free adsorbate.", "series": ["Core levels of the products of the adsorption of the compounds MCl3 on bare α-Al₂O₃(0001), changing the central atom M", "Core levels of the products of the adsorption of PCl3 on bare oxides, changing the oxide", "Core levels of the products of the adsorption of PCl3 on α-Al₂O₃(0001), changing how the surface is ended"], "slab": "The slab was cut from the bulk crystal, with 4 Al–O₃–Al layers, of which the lowest is held. Its back is bare and relaxed. Here its cell has 56 Al, 84 O, P and 3 Cl in all, on 1.37 nm², which makes 0.73 of the added species per nm².", "definition": "A binding energy is the energy that takes one electron out of that atom's core shell, with the other electrons relaxed and the nuclei held, as in the main line of an X-ray photoelectron spectrum (XPS). It counts from the clean face's vacuum level, with the substrate's own lines held where they are on the clean face, as spectra are aligned in practice. A measured spectrum counts from the sample's Fermi level, and so lies several eV lower, so it's the distances between the lines here, the substrate's included, that compare with one. A shift is this line less the other, so that a positive one is a higher binding energy. Its initial-state part is the change in the depth of the shell's Kohn–Sham level without a hole, and its final-state part is the rest, which is negative where the hole is better screened. Satellites, multiplets and vibrations are left out.", "method": "Plane-wave PAW DFT in VASP 6.6.1, in r²SCAN, HSE06 and PBEsol, all on that one structure, with a cutoff of 450 eV, real-space projectors, Gaussian smearing of 0.05 eV, the Γ point, and the Coulomb kernel cut off across the vacuum. The PAW files are Al_GW, O, P_GW and Cl_GW. Each energy is the difference of two self-consistent total energies, with and without the hole (ΔSCF). The hole is spherical and has no spin, and the rest of the core is frozen. The runs have no spin. The electron leaves the slab. Our own classical correction turns the thin slab, with a hole in every cell, into a thick solid with one hole. It treats the hole as a charge in a layered dielectric (after Komsa and Pasquarello, Phys. Rev. Lett. 110, 095505, 2013), whose permittivity is the slab's own answer to a field in r²SCAN. With a hole the bands' fillings are held, with few or no empty bands, so VASP's warnings of too few bands and of their order are expected. The energy is minimised until a step gains under 3 meV, or for at most 16 steps (twice, if those still gain over 30), in PBEsol from the ground state's orbitals, and then in each other functional from the last one's. That aims at the state which grows out of the ground state, though where the hole pulls an empty level down, electrons can drift into it. Charges are Bader's, from critic2, and count the hole's own. They're only a rough guide to a shift, since a hole makes its atom's basin swell, and the border between two atoms of one element moves easily. So a species' gain of Bader electrons overstates what the hole draws from the slab, most of all where its atom is bonded to the surface. A bond here is a distance within about 0.4 Å of the sum of two covalent radii.", "scale": "The calculation gives only differences, so each functional is made to match one measured line of each element, which no shift depends on: P 2p3/2 at 137.04 eV in PH3 gas (our estimate from the 136.87 eV of Perry et al., 1974, on a later calibration); Cl 2p3/2 at 207.39 eV in HCl gas (as given by Beach, 1985); O 1s at 539.9 eV in H2O gas (as given by Ozaki et al., 2016); Al 2p3/2 at 72.7 eV from the Fermi level in aluminium (as given by Preobrajenski et al., 2021), with HSE06 made to match r²SCAN on AlCl3 gas instead. ", "known_errors": "Our lab check was on OH, water and small molecules on oxides, half of them on TiO₂. r²SCAN missed 14 measured shifts between two lines of one element in one sample by 0.30 eV on average, or 11% of their mean size (HSE06 by 0.31 eV and PBEsol by 0.29 eV), and by 1.1 at most, and had the right sign in 14 of the 14 of 0.2 eV or more. It missed 4 distances between lines of unlike elements by 0.34 eV on average, or 0.16% (HSE06 by 0.26 eV and PBEsol by 0.53 eV), and by 0.5 at most. That met our own marks. It had no case like this one, with such a species on this sort of substrate, so these values' errors may be larger. The scale of Al is set in a metallic crystal, and carries over to other materials less well. On such scales r²SCAN's binding energies of gases were off from measurements by -0.1 to +0.1 eV for Sn, -1.2 to -0.3 eV for Ti, -1.1 to -0.3 eV for Cr, +0.3 to +0.4 eV for Fe and +0.2 to +0.9 eV for Co (at most 0.3%), and no other element was tested. A distance between such a line and another element's has that error too, and shifts between like compounds should be surer. On the molecules by which we chose the PAW files, r²SCAN's shifts differed on average from those of all-electron PySCF, whose whole core relaxes, by 0.25 eV for P (7%; 6 molecules; 0.10 eV in the final-state part alone), 0.09 eV for Cl (3%; 7 molecules; 0.03 eV in the final-state part alone), 0.03 eV for O (2%; 8 molecules; 0.05 eV in the final-state part alone) and 0.15 eV for Al (6%; 6 molecules; 0.09 eV in the final-state part alone). In tests on a few insulators and semiconductors, a line moved by 0.03 eV on average and 0.16 at most with the holes twice as far apart, at the same coverage (21 holes, in PBEsol); by 0.03 eV on average and 0.10 at most with a thicker slab (9 holes, in PBEsol); by 0.01 eV on average and 0.08 at most with a finer k-mesh (15 holes, in PBEsol); by 0.03 eV on average and 0.13 at most with a cutoff of 600 eV and exact projectors (9 holes, in r²SCAN). Between our thin slabs of one compound, the distance of the substrate's own lines from each other varies by up to about 0.4 eV (0.7 in SrTiO₃). No shift of a surface species from a free molecule was checked against measurements, and such a one also has the error of the face's vacuum level. The lines are for this coverage, and include the field of the species in the other cells. In three PBEsol tests outside metals, a quarter of the coverage moved a line by 0.14 to 0.37 eV, or 14 to 27% of the species' change to the vacuum level. A line also depends on its structure: bonds 0.02 Å shorter moved one molecule's Hf 4f by 0.22 eV.", "substrate": {"about": "Its own lines are of a hole on one atom near the clean slab's middle, which is only 3 Å under its outermost atoms, moved by their initial-state shifts to the mean of that element's atoms there.", "binding_energy_eV": {"Al 2p3/2": {"r²SCAN": 78.69, "HSE06": 78.57, "PBEsol": 78.47}, "O 1s": {"r²SCAN": 535.34, "HSE06": 535.24, "PBEsol": 535.46}}, "electronic_permittivity_in_the_slab's_middle_in_r²SCAN": 3.2, "change_of_the_vacuum_level_from_the_clean_face's_in_r²SCAN_eV": 1.47}, "lines": [{"line": "P 2p3/2", "atom": "P1", "which_is": "P, bonded to 3 O of the surface", "atoms_like_it_with_itself": 1, "bond_lengths_ang": {"surface O": [1.68, 1.68, 1.68]}, "height_over_the_clean_face's_outermost_heavy_atom_ang": 0.9, "binding_energy_eV": {"r²SCAN": 138.27, "HSE06": 138.48, "PBEsol": 138.09}, "shifts": [{"from": "free PCl3's P bonded to 3 Cl", "eV": {"r²SCAN": -1.59, "HSE06": -1.52, "PBEsol": -1.64}, "initial-state_part_in_r²SCAN_eV": -0.7, "final-state_part_in_r²SCAN_eV": -0.89}], "in_r²SCAN": {"bader_charge_without_and_with_the_hole_e": [2.22, 2.04], "species'_gain_of_bader_electrons_with_the_hole": 0.96, "correction_for_the_hole's_images_already_included_eV": 2.3}}, {"line": "Cl 2p3/2", "atom": "Cl2", "which_is": "Cl, bonded to Al of the surface", "atoms_like_it_with_itself": 3, "bond_lengths_ang": {"surface Al": [2.1]}, "height_over_the_clean_face's_outermost_heavy_atom_ang": 2.7, "binding_energy_eV": {"r²SCAN": 203.39, "HSE06": 203.37, "PBEsol": 203.47}, "shifts": [{"from": "free PCl3's Cl bonded to P", "eV": {"r²SCAN": -3.0, "HSE06": -3.03, "PBEsol": -2.91}, "initial-state_part_in_r²SCAN_eV": -2.5, "final-state_part_in_r²SCAN_eV": -0.5}], "in_r²SCAN": {"bader_charge_without_and_with_the_hole_e": [-0.8, 0.04], "species'_gain_of_bader_electrons_with_the_hole": 0.17, "correction_for_the_hole's_images_already_included_eV": 2.49}}, {"line": "O 1s", "atom": "O3", "which_is": "surface O bonded to 3 Al, and to P of the species", "atoms_like_it_with_itself": 3, "bond_lengths_ang": {"Al": [1.94, 2.01, 2.22], "species P": [1.68]}, "height_over_the_clean_face's_outermost_heavy_atom_ang": 0.0, "binding_energy_eV": {"r²SCAN": 537.34, "HSE06": 537.27, "PBEsol": 537.35}, "shifts": [{"from": "the substrate's own line", "eV": {"r²SCAN": 2.0, "HSE06": 2.03, "PBEsol": 1.89}, "initial-state_part_in_r²SCAN_eV": 2.15, "final-state_part_in_r²SCAN_eV": -0.15}], "in_r²SCAN": {"bader_charge_without_and_with_the_hole_e": [-1.63, -0.97], "correction_for_the_hole's_images_already_included_eV": 2.25}}, {"line": "Al 2p3/2", "atom": "Al4", "which_is": "surface Al bonded to 3 O, and to Cl of the species", "atoms_like_it_with_itself": 3, "bond_lengths_ang": {"O": [1.71, 1.73, 1.94], "species Cl": [2.1]}, "height_over_the_clean_face's_outermost_heavy_atom_ang": 0.6, "binding_energy_eV": {"r²SCAN": 78.8, "HSE06": 78.73, "PBEsol": 78.65}, "shifts": [{"from": "the substrate's own line", "eV": {"r²SCAN": 0.1, "HSE06": 0.16, "PBEsol": 0.18}, "initial-state_part_in_r²SCAN_eV": -0.17, "final-state_part_in_r²SCAN_eV": 0.27}], "in_r²SCAN": {"bader_charge_without_and_with_the_hole_e": [2.46, 2.87], "correction_for_the_hole's_images_already_included_eV": 2.3}}], "agreement_of_the_functionals": {"shifts_whose_sign_they_agree_on": 4, "shifts_whose_sign_they_disagree_on": 0, "their_mean_span": "0.12 eV, or 7% of the shifts' mean size"}, "clean_face's_top_atoms'_binding_energies_in_r²SCAN_eV": ["Al bonded to 3 O, 0.0 Å deep: 79.04", "O bonded to 3 Al, 0.1 Å deep: 535.48", "Al bonded to 6 O, 1.0 Å deep: 78.19", "Al bonded to 6 O, 1.3 Å deep: 78.65"], "structure": {"about": "In Å, with z along the outward normal. The atoms with lines are numbered, and the rest of the species and the slab's nearest atoms follow.", "cell_ang": [[12.576, 0.0, 0.0], [-6.288, 10.891, 0.0], [0.0, 0.0, 20.0]], "atoms": ["P1 0.00 0.00 0.00", "Cl2 2.72 0.59 1.74", "O3 -1.02 -0.95 -0.94", "Al4 -0.89 -2.80 -0.36", "Cl -0.85 -2.66 1.74", "Cl -1.88 2.07 1.74", "O -0.31 1.36 -0.94", "O 1.33 -0.41 -0.94", "O -2.17 -3.65 -1.10", "O 0.63 -3.14 -1.11", "Al -2.70 -0.50 -1.94", "Al -1.98 2.17 -0.36", "Al 2.87 0.63 -0.36", "Al 0.00 0.00 -2.67", "O -1.59 0.45 -3.25", "O -2.37 -1.93 -3.17", "O 0.41 -1.61 -3.25", "O -3.03 1.02 -1.12", "O -3.78 -1.61 -1.04", "O -0.28 -5.60 -1.05", "Al -1.80 -5.19 -1.94", "Al 0.88 -4.66 -2.21", "Al 1.79 -2.09 -1.94", "O -0.68 -4.25 -3.24", "O 2.40 2.11 -1.11", "Al -3.57 -3.11 -2.18", "O -2.07 3.70 -1.10", "O 4.24 -0.06 -1.10", "Al 0.92 2.59 -1.94", "Al -0.92 -2.64 -4.08"]}, "run_times": ["the ground state of a slab in VASP, in PBEsol and then r²SCAN and then HSE06, with its answer to a field (144 atoms): 1,829 s on 16 vCPUs (AMD EPYC).", "a core hole of a slab in VASP, in PBEsol and then r²SCAN and then HSE06, 4 runs (144 atoms): 672 to 1,045 s each on 16 vCPUs (AMD EPYC, Intel Xeon)."]}